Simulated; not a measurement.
{"formula": "Cd2P2O7", "space_group": "P-1", "property": "large polarons", "method": {"name": "r²SCAN, by Fröhlich's model and Feynman's solution of it, from the band masses, the Born charges and the vibrations at Γ", "program": "dft", "known_error": "In our tests on six simple semiconductors and halides, the electrons' coupling lay within 20% of the value that follows from measurements in five (listed by Devreese, arXiv:cond-mat/0004497) and was half of it in CuCl (whose measured phonon we took from memory), and holes, edges of d or f bands and compounds of Pb, Bi or Po weren't tested."}, "notes": ["Masses are in electron masses, at the polar phonons' energy from each band edge, and α is the Fröhlich coupling. The model leaves out short-range forces, which can trap a carrier whatever its α.", "Here k is in the reciprocal vectors of the cell that is given.", "The remaining notes are on the crystal's structure and ground state.", "The gap in r²SCAN is typically 20 to 30% too narrow, by our tests."], "caution": "Some of these results are doubtful; see the notes after them.", "values": {"electron_frohlich_coupling": 2.5, "electron_polaron_binding_meV": 129, "electron_polaron_mass_m_e": 0.72, "hole_frohlich_coupling": 7.03, "hole_polaron_binding_meV": null, "hole_polaron_mass_m_e": null, "mean_longitudinal_polar_phonon_meV": 50}, "structure": {"cell": {"a": 6.623, "b": 6.655, "c": 6.799, "alpha": 84.23, "beta": 64.85, "gamma": 82.2}, "sites": [["Cd", "2i", 0.1182, 0.1616, 0.2511], ["Cd", "2i", 0.2746, 0.3606, 0.6613], ["P", "2i", 0.2369, 0.6598, 0.2451], ["P", "2i", 0.3616, 0.8649, 0.8096], ["O", "2i", 0.0712, 0.8355, 0.3643], ["O", "2i", 0.1008, 0.5059, 0.2157], ["O", "2i", 0.2108, 0.7432, 0.7653], ["O", "2i", 0.2578, 0.0797, 0.8855], ["O", "2i", 0.3925, 0.568, 0.3492], ["O", "2i", 0.4006, 0.1377, 0.3676], ["O", "2i", 0.4035, 0.7476, 0.0137]], "relaxed_in": "r²SCAN", "starting_structure": "a calculated one from the Materials Project"}, "ground_state": {"method": "r²SCAN", "program": "dft", "energy_above_hull_meV_per_atom": 0, "magnetic_order": "none"}, "notes_on_the_results": {"notes": ["ε∞ is 3.07 and ε₀ is 8.89, and 1/ε∞ − 1/ε₀, as a mean over directions, is 0.213. The longitudinal polar modes that screen most lie between 22 and 147 meV. One mean stands for them only roughly.", "Electrons, at Γ: the conductivity mass is 0.43, and α uses ⟨√m⟩² = 0.43. Summed over the polar modes, α is 2.50, and with a mean phonon of 50 meV the length √(ħ/2mω) is 13.3 Å. The polaron is bound by 129 meV, and its mass is 0.72.", "Holes, at the zone-boundary point k = (0.5, 0.5, 0): the conductivity mass is 2.9, and α uses ⟨√m⟩² = 3.4. Summed over the polar modes, α is 7.03, and with a mean phonon of 50 meV the length √(ħ/2mω) is 4.7 Å. The polaron is bound by 408 meV, and its mass is 110. With the band's anisotropy, the coupling is taken to add to the polaron's mass as α = 8.27 would in a round band. By direction and band, the masses run from about 1.6 to 11 or more, so one mass stands for them only roughly. The polaron's binding and mass count as no value, since so strongly coupled a carrier may well trap itself and hop, which a large polaron's model doesn't describe."]}, "run_times": {"this_property": ["r²SCAN DFPT Γ-point phonons, permittivity and Born charges with their ground state (22 atoms, 36 k-points, further k-points of its own for the field's response): 69 s on 16 vCPUs (AMD EPYC).", "r²SCAN single point with band energies, 2 runs (22 atoms, 36 k-points, bands at 189 k-points): 20 to 22 s each on 16 vCPUs (AMD EPYC).", "Together these used 30 vCPU-minutes."]}}